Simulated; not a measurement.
{"material": "amorphous Ta₈₈Sc₁₂ oxide", "nominal_atomic_percent": {"O": 70.41, "Sc": 3.55, "Ta": 26.04}, "how_its_cells_were_made": "The learned potential PET-MAD-S 1.6 cooled 6 melts of about 101 atoms (starting temperature 4100 to 4400 K) at 90 to 97 K/ps, with its pressure corrected to DFT's, to 45% of their starting temperature, and then to 300 K in a few ps. VASP, in r²SCAN+rVV10 without spin, then relaxed each glass's atoms and volume at 0 K. Springs kept the hot anions from pairing. So fast a quench leaves more disorder than a real glass has, and the composition may really crystallise or unmix.", "cell": "Number 1 of 6. One cell's values scatter about the glass's.", "atoms_in_the_cell": {"O": 71, "Sc": 4, "Ta": 26}, "structure": {"method": "A learned potential's quench, last relaxed in r²SCAN+rVV10 by our DFT code.", "cubic_cell_side_angstrom": 11.106, "positions_angstrom": {"O": [[6.72, 4.63, 5.34], [6.82, 8.98, 2.37], [4.03, 2.28, 9.54], [8.99, 6.08, 6.98], [6.16, 4.05, 2.7], [10.89, 8.77, 7.15], [0.86, 3.97, 3.67], [6.91, 1.95, 9.01], [4.32, 8.29, 2.16], [6.18, 4.28, 10.8], [6.25, 11.05, 5.8], [2.89, 1.34, 6.95], [0.31, 9.34, 9.88], [6.59, 10.79, 0.32], [0.42, 5.51, 9.86], [3.63, 3.59, 3.15], [7.95, 9.28, 5.92], [10.31, 1.86, 3.58], [3.27, 0.68, 4.62], [9.29, 9.36, 3.63], [1.05, 0.04, 3.47], [9.22, 3.51, 5.07], [5.76, 8.7, 4.8], [3.66, 10.92, 1.45], [1.71, 9.31, 1.68], [4.9, 6.07, 3.76], [4.63, 7.59, 6.94], [6.38, 9.91, 8.58], [8.98, 2.91, 7.37], [6.62, 6.45, 1.66], [9.52, 3.46, 9.91], [9.62, 0.34, 9.96], [5.52, 1.95, 1.32], [8.09, 1.82, 0.11], [7.81, 7.07, 4.05], [1.82, 9.67, 5.81], [5.24, 2.25, 4.57], [2.13, 4.26, 0.18], [8.56, 0.68, 4.81], [0.98, 2.71, 9.25], [1.48, 7.32, 0.49], [6.98, 4.42, 8.05], [2.76, 7.87, 4.36], [7.42, 6.71, 9.92], [1.64, 0.48, 10.75], [8.4, 0.25, 2.4], [1.77, 6.6, 6.4], [3.92, 4.82, 5.82], [4.09, 6.19, 11.09], [0.55, 7.8, 3.47], [4.34, 10.34, 7.0], [5.79, 8.36, 10.9], [8.59, 9.26, 10.98], [5.23, 2.47, 7.12], [1.02, 0.06, 7.78], [2.25, 1.94, 1.97], [9.83, 5.54, 3.45], [10.65, 10.75, 1.41], [10.2, 7.54, 5.32], [0.51, 2.07, 5.93], [5.6, 11.01, 3.03], [10.72, 10.99, 5.41], [9.0, 9.03, 8.53], [0.03, 3.6, 1.35], [8.56, 3.46, 2.04], [7.09, 7.78, 7.66], [9.47, 0.67, 7.63], [2.4, 5.83, 2.32], [9.8, 7.52, 1.51], [4.38, 4.9, 8.44], [2.61, 6.74, 8.81]], "Sc": [[7.28, 10.36, 4.11], [2.33, 1.31, 8.99], [4.23, 1.52, 2.84], [11.04, 8.75, 0.59]], "Ta": [[3.55, 6.15, 7.17], [10.67, 10.22, 8.48], [4.64, 1.0, 6.05], [5.98, 6.35, 11.09], [7.33, 8.62, 9.58], [8.09, 4.51, 6.61], [9.75, 1.7, 5.89], [6.11, 7.45, 3.4], [5.39, 3.29, 8.8], [2.27, 6.09, 10.51], [1.59, 0.46, 5.68], [5.37, 9.93, 1.48], [0.19, 3.81, 10.49], [6.81, 3.2, 1.18], [5.88, 9.25, 6.75], [2.0, 3.94, 2.24], [5.1, 4.25, 4.38], [9.64, 7.41, 3.33], [10.02, 3.7, 3.17], [8.49, 11.09, 0.55], [10.19, 11.06, 3.46], [2.48, 7.71, 2.56], [1.04, 8.01, 5.46], [8.97, 8.03, 6.83], [1.73, 0.15, 1.44], [8.73, 1.91, 9.12]]}}, "density": {"method": "The volume that VASP's r²SCAN+rVV10 gave after the learned potential's quench.", "known_error": "It was 4% from the measured density (root mean square) in 45 oxide glasses and dense films.", "g_per_cm3": 7.3}, "thermal_conductivity": {"method": "Calculated by the harmonic theory of Allen and Feldman, in r²SCAN+rVV10 without spin, by our plane-wave PAW DFT code. That relaxed the cell's atoms again at its volume, to 0.003 eV/Å, and found its force constants by perturbation theory, at 500 eV and Γ. They were interpolated to 4×4×4 wavevectors, with the long-ranged forces of the Born charges. A mode's diffusivity sums its couplings to the others by the heat flux, and we gave that sum's delta function a Gaussian's standard deviation of 1.1 meV, which is four spacings of the lower half of the modes. The modes have Bose–Einstein statistics, and the structure is frozen at every temperature. Anharmonicity, the long free paths of sound waves, any electrons' heat and a film's interfaces are left out.", "known_error": "It usually reads low, and it failed its check on films. For about 55 bulk oxide glasses at room temperature, it gave a median 0.8 of the measured value, and 0.65 to 1.1 for eight in ten. About a quarter of those were measured as diffusivities, which we multiplied by our own heat capacities. For 19 oxide and nitride films the median was 0.8 too, but that range was 0.5 to 1.6, and it predicted the changes between one laboratory's films no better than assuming none. In–Zn and In–Ga–Zn oxides read 0.45 to 0.75, and no oxide of Hf or Zr could be checked. Other temperatures are nearly unchecked, and the cold values can be much lower still, as Si₃N₄'s was at 100 K.", "at_300_k_w_per_m_k": 0.734, "along_x_y_and_z_at_300_k_w_per_m_k": [0.708, 0.769, 0.726], "by_temperature_w_per_m_k": {"100 K": 0.374, "150 K": 0.51, "200 K": 0.608, "250 K": 0.681, "300 K": 0.734, "400 K": 0.805, "500 K": 0.846, "600 K": 0.872}}, "dielectric_response": {"method": "Perturbation theory in r²SCAN+rVV10 by our DFT code, on a shifted 2×2×2 mesh, with the ions' part from the harmonic modes at Γ. One soft mode can dominate that part in a cell.", "known_error": "These weren't themselves checked against measurements. In 356 oxide cells both constants were a median 2% above those of a method in VASP, whose static constant erred by about 25% against measured oxides. That one was 1.6 to 1.8 times too high for five of nine films with much La or Zr, and only 0.4 to 0.6 of the four highest measured constants, those of Nb₂O₅, SrTa₂O₆, LaLuO₃ and a bismuth borate.", "electronic_dielectric_constant": 4.31, "static_dielectric_constant": 20.6, "mean_born_charges_e": {"O": -2.46, "Sc": 4.12, "Ta": 6.1}}, "run_times": ["r²SCAN+rVV10 relaxation, perturbation theory with a field and Allen–Feldman sums in our DFT code (101 atoms): 630 s on 16 vCPUs (AMD EPYC)."]}